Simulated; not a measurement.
{"formula": "ZnMnWO6", "space_group": "P4_2nm", "property": "magnetic ordering temperature, exchange couplings and magnons", "method": {"name": "r²SCAN+U (U = 1.7 eV on Mn and 3 eV on W) fit to collinear orders' energies, with a classical Monte Carlo", "program": "The DFT code and UppASD 6.0.2", "known_error": "On oxides and fluorides with a U it was mostly too low, and came within a quarter of the measured ordering temperature for 7 of 9 in our first test but only 1 of 11 in a second, where it gave 0.1 to 2 times the measured one, and it was far too high for a ferromagnetic iodide."}, "notes": ["The couplings are from the energies of collinear orders, with the relaxed crystal held. 14 runs were made, in cells of up to 36 atoms. The k-meshes have 24 to 75 points.", "The magnons are from linear spin-wave theory without anisotropy.", "The Curie–Weiss temperature is much rougher than an ordering temperature, and can have the wrong sign where couplings compete.", "A coupling's neighbours are the number of such pairs that an atom of its first site has, on average.", "With the same couplings, quantum spins S would have mean-field and Curie–Weiss temperatures (S + 1)/S times as large as these classical ones.", "With a U the couplings and magnons may still be too strong. Classical spins order too low, which can hide that in the temperature.", "The values leave out spin–orbit coupling.", "The remaining notes are on the crystal's structure and ground state.", "In our tests on oxides, the gap in r²SCAN with a U missed measured ones by 0.5 eV on average, and was about as often too wide as too narrow.", "r²SCAN+U can choose the wrong magnetic order, or give one to a crystal that really has none."], "values": {"neel_temperature_K": 37, "mean_field_temperature_K": 48, "curie_weiss_temperature_K": 8.6, "model_keeps_the_order": true, "magnon_bandwidth_meV": 11, "fastest_magnon_speed_km_per_s": 2.5, "mean_spins_with_what_they_induce_μB": {"Mn": 3.0}, "chief_couplings": [{"pair": "Mn–Mn", "distance_Å": 4.59, "neighbours": 4, "spins": "opposed", "J_meV": -1.66}, {"pair": "Mn–Mn", "distance_Å": 5.49, "neighbours": 4, "spins": "parallel", "J_meV": 1.64}, {"pair": "Mn–Mn", "distance_Å": 5.49, "neighbours": 4, "spins": "opposed", "J_meV": 0.37}, {"pair": "Mn–Mn", "distance_Å": 6.49, "neighbours": 2, "spins": "parallel", "J_meV": 0.41}]}, "structure": {"cell": {"a": 4.592, "c": 8.86}, "sites": [["Zn", "2a", 0, 0, 0], ["Mn", "2a", 0, 0, 0.3295], ["W", "2a", 0, 0, 0.6675], ["O", "4c", 0.1846, 0.1846, 0.4955], ["O", "4c", 0.2036, 0.2036, 0.1749], ["O", "4c", 0.2096, 0.2096, 0.8156]], "relaxed_in": "r²SCAN+U (U = 1.7 eV on Mn and 3 eV on W)", "starting_structure": "a calculated one from the Alexandria database"}, "ground_state": {"method": "r²SCAN+U", "program": "dft", "energy_above_hull_meV_per_atom": 59, "magnetic_order": "antiferromagnetic"}, "notes_on_the_results": {"notes": ["They are fitted to E = −Σ J e·e over pairs of unit vectors, so a positive J favours parallel spins. There are 5 couplings, out to 8.9 Å, which take in those of longer bonds. Of the couplings, 1 is too small to tell from none, and taken as none. The fit has no separate term for 3 bonds within that reach, the shortest at 6.49 Å, so their couplings are either missing or taken in by others. The fit misses the energies by 0.01 meV per spin, where those energies span 13 meV per spin.", "All of one atom's couplings add up to: Mn +12.5 meV. In such a sum each counts as positive where it favours this order. In the model, parallel spins lie 5.2 meV per spin above this order, with the structure held.", "In the model this order is stable against every small turn, so no spiral, canting or other order lies lower."]}, "run_times": {"this_property": ["r²SCAN+U single point, 9 runs (spin-polarised): from 16 s (18 atoms, 75 k-points) to 41 s (36 atoms, 32 k-points) on 4 vCPUs (AMD EPYC), summing to 4.5 min.", "r²SCAN+U single point, 5 runs (36 atoms, spin-polarised): from 17 s (24 k-points) to 22 s (32 k-points) on 16 vCPUs (AMD EPYC), summing to 94 s.", "UppASD, classical Heisenberg Monte Carlo temperature scan with the model's ground state and spin waves (4 spins and 28 couplings per cell, supercells of some thousands of spins): 22 s on 16 vCPUs (AMD EPYC).", "Together these used 49 vCPU-minutes."]}}